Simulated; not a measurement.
{"formula": "ZrMo2O8", "space_group": "Pmn2_1", "property": "elastic stiffness", "method": {"name": "r²SCAN, from the stresses under strains of about 1% with the atoms relaxed, at 0 K", "program": "dft", "known_error": "In our tests of r²SCAN on semiconductors and insulators without moments, the bulk modulus was typically 6% from the measured one (167 crystals), and the shear modulus 4%, mostly too high (57)."}, "notes": ["The constants are the independent ones, in Voigt's notation, with x along a and y in the plane of a and b.", "The first three moduli are a polycrystal's, as Hill's means of Reuss's and Voigt's bounds, and they give the sound speeds and the Debye temperature. The hydrostatic bulk modulus is a single crystal's, in the limit of zero pressure. The minimum conductivity is Cahill's estimate of what vibrations alone would carry in the same solid fully disordered, at high temperature, and isn't the crystal's.", "An elastically stable crystal can still have unstable vibrations.", "The remaining notes are on the crystal's structure and ground state.", "A real form can lie above another if it is made at high pressure or temperature. DFT can also misrank two forms, as r²SCAN puts rutile above anatase, and hcp Co above bcc.", "In a wide-gap oxide of Ti, V, Nb, Ta, Mo or W, the gap in r²SCAN is typically 0 to 15% below the measured edge of absorption, by our tests."], "caution": "The crystal's structure or ground state is in some doubt; see the notes after the results.", "values": {"bulk_modulus_GPa": 58.5, "shear_modulus_GPa": 26.2, "young_modulus_GPa": 68.3, "poisson_ratio": 0.31, "elastically_stable": true, "elastic_constants_GPa": {"C11": 117, "C12": 48.1, "C13": 40.0, "C22": 66.2, "C23": 37.6, "C33": 112, "C44": 40.6, "C55": 16.2, "C66": 27.5}, "density_g_per_cm3": 3.42, "hydrostatic_bulk_modulus_GPa": 56.3, "bulk_modulus_bounds_GPa": [56.3, 60.7], "shear_modulus_bounds_GPa": [24.2, 28.1], "universal_anisotropy_index": 0.88, "bulk_over_shear_modulus": 2.23, "young_moduli_along_x_y_z_GPa": [80.0, 41.8, 88.3], "linear_compressibilities_along_x_y_z_per_TPa": [2.66, 10.7, 4.41], "longitudinal_sound_speed_km_per_s": 5.22, "transverse_sound_speed_km_per_s": 2.77, "mean_sound_speed_km_per_s": 3.09, "debye_temperature_K": 350, "minimum_lattice_thermal_conductivity_W_per_m_K": 0.87}, "measured": ["Measured on ZrMo2O8 (ε): bulk modulus 74 GPa.", "Measured on Zr(MoO4)2 (phase not stated): density 3.9 g/cm³.", "Measured on ZrMo2O8 (monoclinic, C2/c): density 4.771 g/cm³ (powder, X-ray density, X-ray diffraction)."], "structure": {"cell": {"a": 5.908, "b": 7.34, "c": 9.195}, "sites": [["Zr", "2a", 0, 0.2389, 0], ["Mo", "2a", 0, 0.0781, 0.4012], ["Mo", "2a", 0, 0.5459, 0.6759], ["O", "2a", 0, 0.127, 0.2119], ["O", "2a", 0, 0.2757, 0.4992], ["O", "2a", 0, 0.3495, 0.7952], ["O", "2a", 0, 0.724, 0.7926], ["O", "4b", 0.2433, 0.9454, 0.447], ["O", "4b", 0.2455, 0.4197, 0.0725]], "relaxed_in": "r²SCAN", "starting_structure": "a calculated one from the Materials Project"}, "ground_state": {"method": "r²SCAN", "program": "dft", "energy_above_hull_meV_per_atom": 8, "magnetic_order": "none"}, "notes_on_the_results": {"notes": ["The remaining notes are on the crystal's structure and ground state.", "The crystal lies 8 meV per atom above another structure of this formula, a measured one (COD 1540280) in space group C2/c."]}, "run_times": {"this_property": ["r²SCAN relaxation in a fixed cell for the elastic constants, 7 runs (22 atoms, 48 k-points): from 24 s (4 steps) to 2.8 min (11 steps) on 16 vCPUs, summing to 8.2 min."]}}